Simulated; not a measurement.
{"formula": "BaYAuTe2Se", "space_group": "Cmcm", "property": "refractive index and optical absorption", "method": {"name": "r²SCAN+rVV10 by independent particles, moved to HSE06's gap, without excitons, local fields, phonons or spin–orbit coupling", "program": "dft", "known_error": "In our tests on 54 crystals with direct gaps over 1.2 eV, it missed the refractive index measured below the gap by 3% on average, while Abbe numbers were about a quarter too high, and absorption near the edge was often only half the measured."}, "notes": ["If p, d or f levels of Au and Te form a band edge, spin–orbit coupling mixes them, which can brighten a weak or forbidden transition, though not one that parity forbids, and can shrink the spread between polarisations.", "The onsets share the error of HSE06's gap. In our tests on 150 semiconductors to which it gave 1 to 4 eV, HSE06 missed the measured gap by 0.3 eV on average, and was up to about 1 eV too narrow in ionic ones.", "The remaining notes are on the crystal's structure and ground state.", "Without spin–orbit coupling, a narrow gap in r²SCAN+rVV10 of a compound of Sb, Te, Hg or Tl can be too wide as well as too narrow.", "With spin–orbit coupling a gap in r²SCAN+rVV10 is usually too narrow, so it needn't be nearer the real one than the gap without."], "caution": "Some of these results are doubtful; see the notes after them.", "values": {"refractive_index_at_long_wavelengths": 2.89, "electronic_permittivity": 8.38, "refractive_index_at_589_nm": 3.37, "refractive_index_at_589_nm_by_polarisation": {"along a": 3.45, "along b": 3.38, "along c": 3.28}, "birefringence_at_long_wavelengths": 0.028, "birefringence_at_589_nm": 0.171, "abbe_number": null, "onset_of_direct_absorption_at_1_per_μm_eV": 1.97, "onset_above_band_gap_eV": 0.65, "onset_of_direct_absorption_at_10_per_μm_eV": 2.65, "direct_absorption_at_589_nm_per_μm": 2.1, "efficiency_of_an_ideal_solar_cell_0.5_μm_thick_by_direct_absorption_percent": 15.6}, "structure": {"cell": {"a": 4.404, "b": 14.758, "c": 10.931}, "sites": [["Ba", "4c", 0, 0.2613, 0.25], ["Y", "4a", 0, 0, 0], ["Au", "4c", 0, 0.5304, 0.25], ["Te", "8f", 0, 0.3569, 0.5513], ["Se", "4c", 0, 0.9268, 0.25]], "relaxed_in": "r²SCAN+rVV10", "starting_structure": "a calculated one from the Open Quantum Materials Database"}, "ground_state": {"method": "r²SCAN+rVV10", "program": "dft", "energy_above_hull_meV_per_atom": 39, "magnetic_order": "none"}, "notes_on_the_results": {"notes": ["Every transition is moved up by 0.42 eV, which makes the least direct gap 1.67 eV, as in HSE06. The band gap in HSE06 is 1.33 eV, and without phonons nothing is absorbed between the two.", "The transition across r²SCAN+rVV10's least direct gap, at Γ, is forbidden or nearly so: its Kane energy 2|p|²/m is under 0.01 eV. The first transition at that point whose mean Kane energy is 1 eV or more lies 0.33 eV higher.", "Direct absorption that is under 1 per μm, but can still matter in a thick piece, begins at the least direct gap of 1.67 eV.", "Some polarisation reaches 1 per μm at 1.82 eV, and at 2.31 eV all of them do, a spread of 0.49 eV. By axis, it is first reached at 1.82 eV along a, 2.00 eV along b and 2.31 eV along c.", "Up to 9 eV, the mean ε₂, smoothed, has peaks of 15 at 3.6 eV and 12 at 4.3 eV.", "Light of 589 nm lies above the direct gap, so the index there is the real part of a complex one, which we haven't tested and which can change fast with the wavelength. The mean index rises by 0.2999 from 656 to 486 nm, for an Abbe number of 7.9, which doesn't count, since the crystal absorbs at or near those wavelengths.", "Sunlight (AM1.5G) offers 35.3 mA/cm² above the band gap of 1.33 eV, of which a film 500 nm thick on a mirror, with no reflection at its front, absorbs 16.8 by direct transitions. With only the radiative loss of a perfect absorber with that gap, a film's efficiency would be 15.6%. With so indirect a gap a real film also absorbs with a phonon's help, as silicon does, and could be far more efficient.", "Spin–orbit coupling, which is left out, narrows the least direct gap by 0.15 eV, and may move the onsets by as much."]}, "run_times": {"this_property": ["HSE06 single point (12 atoms, 48 k-points): 29 s on 16 vCPUs (AMD EPYC).", "r²SCAN+rVV10 single point with independent-particle optics, 2 runs (12 atoms, 96 k-points): 59 s (1 k-point for the optics, 40 empty bands) and 13 min (83 empty bands) on 4 vCPUs (AMD EPYC).", "Together these used 64 vCPU-minutes."]}}